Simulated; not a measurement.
{"formula": "K2CdP2O7", "space_group": "C2/c", "property": "band gap under pressure", "method": {"name": "r²SCAN, from cells of slightly less and more volume with the shape and atoms relaxed, at 0 K", "program": "dft", "known_error": "In our tests of r²SCAN on nine mostly stiff crystals without moments, the gap's dE/d ln V was on average 1.0 eV from the measured one and its dE/dP 7 meV per GPa, though a soft crystal's error per GPa can be many times that."}, "notes": ["The remaining notes are on the crystal's structure and ground state.", "The gap in r²SCAN is typically 20 to 30% too narrow, by our tests."], "values": {"gap_slope_with_pressure_meV_per_GPa": 80.0, "gap_slope_with_log_volume_eV": -4.75, "least_direct_gap_slope_with_log_volume_eV": -4.75, "hydrostatic_bulk_modulus_GPa": 59.4}, "structure": {"cell": {"a": 9.766, "b": 5.56, "c": 12.806, "beta": 106.88}, "sites": [["K", "8f", 0.1497, 0.2073, 0.668], ["Cd", "4c", 0.25, 0.25, 0], ["P", "8f", 0.027, 0.2828, 0.3699], ["O", "4e", 0, 0.1554, 0.25], ["O", "8f", 0.1048, 0.4818, 0.8654], ["O", "8f", 0.1123, 0.0957, 0.4467], ["O", "8f", 0.1241, 0.3219, 0.1215]], "relaxed_in": "r²SCAN", "starting_structure": "a measured one from the Crystallography Open Database"}, "ground_state": {"method": "r²SCAN", "program": "dft", "energy_above_hull_meV_per_atom": 0, "band_gap_eV": 4.76, "magnetic_order": "none"}, "notes_on_the_results": {"notes": ["With 2% less and more volume (steps of 0.02 in ln V), and the shape and atoms relaxed, the pressure changes by +1.26 and −1.12 GPa, which is a bulk modulus of 59.4 GPa. Each 1% of volume changes a by 0.25%, b by 0.35% and c by 0.38%, and the angles too.", "The r²SCAN gap changes by +94 meV when squeezed and by −96 meV when stretched, so dE/d ln V is −4.75 eV and dE/dP is 80.0 meV per GPa.", "The gap stays direct, so the least direct gap has nearly the same slope."]}, "run_times": {"this_property": ["r²SCAN relaxation in a fixed cell, 9 runs (24 atoms, 120 k-points): from 18 s (2 steps) to 30 s (5 steps) on 16 vCPUs (AMD EPYC), summing to 4.0 min.", "r²SCAN single point with band energies, 3 runs (24 atoms, 32 k-points, bands at 40 k-points): 11 to 12 s each on 16 vCPUs (AMD EPYC), summing to 34 s.", "Together these used 73 vCPU-minutes."]}}